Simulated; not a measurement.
{"formula": "AgBiCr2O8", "space_group": "I-4", "property": "Raman spectrum", "method": {"name": "harmonic modes at Γ, from force constants, Born charges and Raman tensors by perturbation theory in r²SCAN, with Placzek's formula for a powder's areas at 532 nm and 300 K, off resonance", "program": "The DFT code, with our own scripts for the modes, their symmetries and their areas", "known_error": "In our tests on 40 insulators, half of 110 measured Raman lines were met within 1.4%, and nine in ten within 7%; none of those crystals had an imaginary mode at Γ."}, "notes": ["Strongest means of largest area. Widths aren't calculated, and a narrow line may stand taller.", "A mode whose frequency is imaginary or zero has no Raman strength.", "Only a few kinds of bond are examined in naming a mode's motion, so it may also stretch others.", "A negative frequency is an imaginary one.", "The vibrations are calculated without spin–orbit coupling, which can shift them with such heavy atoms.", "Stability away from Γ wasn't calculated.", "The remaining notes are on the crystal's structure and ground state.", "The gap in r²SCAN is typically 20 to 30% too narrow, by our tests.", "With spin–orbit coupling a gap in r²SCAN is usually too narrow, so it needn't be nearer the real one than the gap without."], "caution": "Some of these results are doubtful; see the notes after them.", "values": {"lines_allowed_by_symmetry": 24, "strongest_line_cm-1": null, "strongest_line_percent_of_area": null, "strongest_line_efficiency_1e-9_per_cm_per_sr": null, "total_efficiency_1e-9_per_cm_per_sr": null, "lines": [{"frequency_cm-1": -24, "symmetry": "B", "area_percent_of_strongest": null, "kinetic_energy_and_motion": "Bi 52%, O 29%, Cr 19%; stretches Bi–O"}, {"frequency_cm-1": 42, "symmetry": "E", "area_percent_of_strongest": null, "kinetic_energy_and_motion": "Bi 49%, O 30%; stretches Bi–O"}, {"frequency_cm-1": 89, "symmetry": "E", "area_percent_of_strongest": null, "kinetic_energy_and_motion": "Ag 63%, O 24%"}, {"frequency_cm-1": 98, "symmetry": "B", "area_percent_of_strongest": null, "kinetic_energy_and_motion": "Ag 71%"}, {"frequency_cm-1": 122, "symmetry": "E", "area_percent_of_strongest": null, "kinetic_energy_and_motion": "O 86%; turns CrO₄ groups"}, {"frequency_cm-1": 147, "symmetry": "E", "area_percent_of_strongest": null, "kinetic_energy_and_motion": "O 66%, Cr 28%; shifts CrO₄ groups"}, {"frequency_cm-1": 154, "symmetry": "B", "area_percent_of_strongest": null, "kinetic_energy_and_motion": "Cr 53%, O 38%; shifts CrO₄ groups"}, {"frequency_cm-1": 195, "symmetry": "A", "area_percent_of_strongest": null, "kinetic_energy_and_motion": "O 100%; turns CrO₄ groups"}, {"frequency_cm-1": 223, "symmetry": "E", "area_percent_of_strongest": null, "kinetic_energy_and_motion": "O 80%, Cr 19%; turns CrO₄ groups"}, {"frequency_cm-1": 264, "symmetry": "A", "area_percent_of_strongest": null, "kinetic_energy_and_motion": "O 100%; turns CrO₄ groups"}, {"frequency_cm-1": 321, "symmetry": "B", "area_percent_of_strongest": null, "kinetic_energy_and_motion": "O 80%, Cr 20%; bends CrO₄ groups"}, {"frequency_cm-1": 351, "symmetry": "A", "area_percent_of_strongest": null, "kinetic_energy_and_motion": "O 100%; bends CrO₄ groups"}, {"frequency_cm-1": 352, "symmetry": "B", "area_percent_of_strongest": null, "kinetic_energy_and_motion": "O 98%; bends CrO₄ groups"}, {"frequency_cm-1": 363, "symmetry": "E", "area_percent_of_strongest": null, "kinetic_energy_and_motion": "O 79%, Cr 21%; bends CrO₄ groups"}, {"frequency_cm-1": 390, "symmetry": "B", "area_percent_of_strongest": null, "kinetic_energy_and_motion": "O 95%; bends CrO₄ groups"}, {"frequency_cm-1": 408, "symmetry": "A", "area_percent_of_strongest": null, "kinetic_energy_and_motion": "O 100%; bends CrO₄ groups"}, {"frequency_cm-1": 415, "symmetry": "E", "area_percent_of_strongest": null, "kinetic_energy_and_motion": "O 88%; bends CrO₄ groups"}, {"frequency_cm-1": 426, "symmetry": "B", "area_percent_of_strongest": null, "kinetic_energy_and_motion": "O 97%; bends CrO₄ groups"}, {"frequency_cm-1": 805, "symmetry": "E", "area_percent_of_strongest": null, "kinetic_energy_and_motion": "O 60%, Cr 40%; stretches Cr–O antisymmetrically"}, {"frequency_cm-1": 819, "symmetry": "B", "area_percent_of_strongest": null, "kinetic_energy_and_motion": "O 66%, Cr 34%; stretches Cr–O antisymmetrically"}, {"frequency_cm-1": 840, "symmetry": "E", "area_percent_of_strongest": null, "kinetic_energy_and_motion": "O 64%, Cr 36%; stretches Cr–O antisymmetrically"}, {"frequency_cm-1": 852, "symmetry": "A", "area_percent_of_strongest": null, "kinetic_energy_and_motion": "O 100%; stretches Cr–O symmetrically"}, {"frequency_cm-1": 868, "symmetry": "A", "area_percent_of_strongest": null, "kinetic_energy_and_motion": "O 100%; stretches Cr–O symmetrically"}, {"frequency_cm-1": 871, "symmetry": "B", "area_percent_of_strongest": null, "kinetic_energy_and_motion": "O 65%, Cr 35%; stretches Cr–O antisymmetrically"}], "optical_modes_by_where_symmetry_allows_them": {"Raman": "6A", "Raman and infrared": "9B + 9E"}, "mean_electronic_permittivity": 6.81}, "structure": {"cell": {"a": 5.069, "c": 11.626}, "sites": [["Ag", "2a", 0, 0, 0], ["Bi", "2c", 0, 0.5, 0.25], ["Cr", "2b", 0, 0, 0.5], ["Cr", "2d", 0, 0.5, 0.75], ["O", "8g", 0.1232, 0.2398, 0.4201], ["O", "8g", 0.1295, 0.7435, 0.8259]], "relaxed_in": "r²SCAN", "starting_structure": "a measured one from the Crystallography Open Database"}, "ground_state": {"method": "r²SCAN", "program": "dft", "energy_above_hull_meV_per_atom": 0, "magnetic_order": "none"}, "notes_on_the_results": {"notes": ["Its lines under 50 cm⁻¹ aren't counted among the strongest, in the shares or in the efficiencies. They lie close to the laser's own line, and their areas go nearly as the inverse square of an unsure frequency. As calculated, and in percent of the strongest line above 50 cm⁻¹, the area is 24 at 42 cm⁻¹.", "By the unsettled areas, the line of largest area above 50 cm⁻¹, at 868 cm⁻¹ and of symmetry A, has an efficiency of 6080 × 10⁻⁹ per cm and steradian, and 38% of the area of all the transverse lines above 50 cm⁻¹. Together, they have 16031 × 10⁻⁹ per cm and steradian.", "No strongest line or area counts as a value, since the structure is unstable as calculated.", "In the vibration at 868 cm⁻¹, with the largest move of an atom taken as 0.1 Å, the first-order changes of length include +0.04 to +0.10 Å for Cr–O (1.65 Å long) and −0.08 to −0.02 Å for Bi–O (2.45 to 2.46 Å long).", "With a least direct gap of only 1.57 eV in r²SCAN, the Raman strengths are rough, and in our test a gap of 1.2 eV gave ZnO the wrong strongest line. They grow fast as a gap narrows, so any error in the gap shows in them, and a laser of 2.33 eV that is near the real gap, or above it, gives other strengths, by resonance.", "An imaginary frequency means that in r²SCAN the crystal would distort along that vibration. Moving the atoms along the vibration at 24i cm⁻¹ would lower the space group to C2.", "Polar modes are given at their transverse frequencies, with only the Raman area that is scattered within about 15 cm⁻¹ of those. Their longitudinal and oblique waves scatter at other frequencies, up to 935 cm⁻¹, and are left out of the lines, the total and the shares."]}, "run_times": {"this_property": ["r²SCAN DFPT Γ-point phonons, permittivity and Born charges with their ground state (12 atoms, 128 k-points, further k-points of its own for the field's response): 30 s on 16 vCPUs (AMD EPYC).", "r²SCAN DFPT Γ-point phonons with their ground state (12 atoms, 432 k-points): 62 s on 16 vCPUs (AMD EPYC).", "r²SCAN DFPT Raman tensors and χ⁽²⁾ with their ground state (12 atoms, 5×5×5 k-mesh, further k-points of its own for the field's response): 57 s on 16 vCPUs (AMD EPYC).", "Together these used 40 vCPU-minutes."]}}